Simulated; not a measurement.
{"formula": "NaLiPbBr4", "space_group": "Imma", "property": "band gap", "method": {"name": "HSE06, without phonons or spin–orbit coupling, but for the values that name the coupling", "program": "dft", "known_error": "In our tests on ten halides of Tl or Pb, HSE06 without spin–orbit coupling missed the measured gap by 0.3 eV on average, either way."}, "notes": ["The change that spin–orbit coupling makes to the gap is from HSE06 made self-consistent with it.", "In our tests on five halides of Tl or Pb, HSE06's gap with the coupling was 0.4 to 1.0 eV narrower than the measured one.", "Coordinates of k are in the reciprocal axes of the conventional cell."], "values": {"band_gap_eV": 4.02, "gap_type": "indirect", "valence_top_at": "zone-boundary point k = (0, 0, 1)", "conduction_bottom_at": "zone-boundary point k = (0.5, 0, 0.5)", "least_direct_gap_eV": 4.27, "least_direct_gap_at": "zone-boundary point k = (0.5, 0, 0.5)", "band_gap_with_spin_orbit_eV": 3.5, "least_direct_gap_with_spin_orbit_eV": 3.73}, "structure": {"cell": {"a": 8.27, "b": 8.545, "c": 11.876}, "sites": [["Na", "4c", 0.25, 0.25, 0.25], ["Li", "4e", 0, 0.25, 0.6416], ["Pb", "4a", 0, 0, 0], ["Br", "8h", 0, 0.007, 0.2526], ["Br", "8i", 0.2398, 0.25, 0.4991]], "relaxed_in": "r²SCAN+rVV10", "starting_structure": "a calculated one from the Alexandria database"}, "ground_state": {"method": "r²SCAN+rVV10", "program": "dft", "energy_above_hull_meV_per_atom": 33, "band_gap_eV": 3.55, "band_gap_with_spin_orbit_eV": 3.02, "magnetic_order": "none"}, "run_times": {"this_property": ["HSE06 single point with band energies (14 atoms, 16 k-points, bands at 3 k-points): 14 s on 16 vCPUs (Intel Xeon).", "HSE06 single point (14 atoms, 2×2×2 k-mesh): 5 s on 16 vCPUs (AMD EPYC).", "HSE06+SOC single point (14 atoms, 2×2×2 k-mesh): 17 s on 16 vCPUs (AMD EPYC).", "Together these used 9.6 vCPU-minutes."]}}